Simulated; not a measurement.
{"formula": "Cs", "space_group": "Im-3m", "property": "the elastic constants, and the bulk, shear and Young's moduli", "method": {"name": "small strains, starting from the crystal as relaxed in PBE+D3", "program": "our DFT code", "run_in": "PBE+D3", "as_run": ["Our DFT code strained the relaxed crystal, in PBE+D3."], "by_quantity": ["elastic constant C₁₁, elastic constant C₁₂, elastic constant C₁₃, elastic constant C₃₃, elastic constant C₄₄, elastic constant C₆₆: PBE+D3; from a calculation that gave no moduli"], "in_general": "The cell is strained slightly along each independent direction, its atoms are relaxed, and the elastic constants are read from the stresses, in the ground state's own method and magnetic order. The moduli are Hill's means for a dense polycrystal at 0 K. They say how a perfect crystal gives at first, and nothing of when it yields or breaks. Our DFT code, VASP or ABINIT gives the forces and stresses, and our own scripts fit the constants to them. Outside our DFT code they also relax the atoms, and they correct VASP's stress for its cutoff."}, "notes": ["Our DFT code strained the relaxed crystal, in PBE+D3."], "caution": "Some of these results are doubtful; see the notes after them.", "values": {"bulk_modulus_in_GPa": null, "shear_modulus_in_GPa": null, "Young's_modulus_in_GPa": null}, "structure": {"cell": {"a": 6.034}, "sites": [["Cs", "2a", 0, 0, 0]], "relaxed_in": "PBE+D3", "starting_structure": "a measured one from the Crystallography Open Database"}, "notes_on_the_results": {"notes": ["Elastic constants in GPa (atoms relaxed under strains of about 2%): C₁₁ = 2.5, C₁₂ = 2.0, C₄₄ = 1.6.", "Hill's mean would give a bulk modulus of 2.2 GPa and a shear modulus of 0.7 GPa. Those may be far off, and don't count as results, since a strain in the proportions ε₁ = ε₂ = −0.5, ε₃ = 1 costs too little to tell whether the crystal is mechanically stable."]}, "run_times": {"this_calculation": ["Our DFT code, PBE+D3 relaxation in a fixed cell for the elastic constants, 2 runs (1 atom, 16×16×16 k-mesh, 1 step): 8 to 18 s each on 4 vCPUs."]}}